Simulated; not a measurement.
{"formula": "CuMnSb2Se5", "space_group": "Cmc2_1", "property": "band gap", "method": {"name": "HSE06, without phonons or spin–orbit coupling", "program": "dft", "known_error": "In our tests HSE06 and r²SCAN disagreed on which magnets are half-metals, as on Co₂MnSi and Co₂FeSi, and we have no test of one spin's gap against measurement."}, "notes": ["HSE06 exaggerates a metal's splitting of the spins, and can make a half-metal of one that really has no such gap, or no moments.", "The calculation keeps the crystal's symmetry, so it could miss a gap that needs orbitals or charges to order, or atoms to pair.", "The remaining notes are on the crystal's structure and ground state.", "A non-collinear magnetic order, of which none was calculated, may be lower.", "Without a U, r²SCAN+rVV10 can turn an insulating sulfide or selenide with moments into a metal, as r²SCAN did GaV₄S₈ in our tests, though most such metals had no gap in HSE06 either.", "r²SCAN+rVV10 can give a metal moments that are too large, or that the real one lacks, and can choose the wrong order."], "caution": "The crystal's structure or ground state is in some doubt; see the notes after the results.", "values": {"band_gap_eV": 0.0, "gap_of_one_spin_eV": 1.27}, "structure": {"cell": {"a": 3.833, "b": 18.411, "c": 12.168}, "sites": [["Cu", "4a", 0, 0.0863, 0], ["Mn", "4a", 0, 0.2972, 0.4602], ["Sb", "4a", 0, 0.3539, 0.801], ["Sb", "4a", 0, 0.4145, 0.1974], ["Se", "4a", 0, 0.0127, 0.1674], ["Se", "4a", 0, 0.1485, 0.453], ["Se", "4a", 0, 0.2098, 0.8141], ["Se", "4a", 0, 0.1995, 0.0986], ["Se", "4a", 0, 0.4546, 0.4038]], "relaxed_in": "r²SCAN+rVV10", "starting_structure": "a calculated one from the Alexandria database"}, "ground_state": {"method": "r²SCAN+rVV10", "program": "dft", "energy_above_hull_meV_per_atom": 49, "band_gap_eV": 0.0, "band_gap_with_spin_orbit_eV": 0.0, "magnetic_order": "ferromagnetic"}, "notes_on_the_results": {"notes": ["It is a half-metal in HSE06: the minority spin has a gap of 1.27 eV, with the Fermi level about 0.2 eV above the gap's lower edge.", "In r²SCAN+rVV10 it isn't a half-metal.", "The remaining notes are on the crystal's structure and ground state.", "The crystal's relaxation moved far from the starting structure."]}, "run_times": {"this_property": ["HSE06 single point with band energies, 2 runs (18 atoms, 60 k-points, bands at 9 k-points, spin-polarised): 2.8 to 3.0 min each on 32 vCPUs (AMD EPYC).", "PBEsol+U single point, 2 runs (18 atoms, 10 k-points, spin-polarised): 14 to 17 s each on 4 vCPUs (AMD EPYC).", "PBEsol+U search for the lowest filling of the orbitals (18 atoms, 10 k-points, spin-polarised, light settings): 39 s on 4 vCPUs (AMD EPYC).", "Together these used 3.2 vCPU-hours."]}}